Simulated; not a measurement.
{"formula": "Pd5Au6Zn", "space_group": "Immm", "property": "Bader charges", "method": {"name": "r²SCAN, with Bader's analysis of the density", "program": "our DFT code", "known_error": "In our tests on over 100 crystals, our DFT code's and VASP's mean charges of an element differed by 0.01 e in the median, and by about 0.3 e at most, in perchlorates, where our DFT code's match a calculation with all the electrons."}, "notes": ["Sites are numbered by element in the order of the structure's list, and are given only where an element's atoms differ by 0.05 e or more.", "A Bader charge is not an oxidation state: in a salt it's usually smaller, and in an alloy it also counts how the atoms share the space.", "Our own script averages the atoms' charges, and gives any maximum of the density on a bond between two like atoms of a non-metal or metalloid to those atoms.", "Electrons between the atoms, as in an electride, count as an atom's unless the density has a maximum there.", "The values leave out spin–orbit coupling."], "structure": {"cell": {"a": 4.04, "b": 7.903, "c": 12.078}, "sites": [["Pd", "2a", 0, 0, 0], ["Pd", "4i", 0, 0, 0.3423], ["Pd", "4j", 0.5, 0, 0.1698], ["Au", "4h", 0, 0.2543, 0.5], ["Au", "8l", 0, 0.2491, 0.1666], ["Zn", "2d", 0.5, 0, 0.5]], "relaxed_in": "r²SCAN", "starting_structure": "a calculated one from the Alexandria database"}, "values": {"mean_charges_e": {"Pd": 0.03, "Au": -0.14, "Zn": 0.71}, "charges_of_unlike_sites_e": {"Pd1": 0.06, "Pd2": -0.02, "Pd3": 0.06}, "mean_basin_volumes_Å3": {"Pd": 15.3, "Au": 17.5, "Zn": 11.2}}, "ground_state": {"method": "r²SCAN", "program": "our DFT code", "energy_above_hull_meV_per_atom": 29, "magnetic_order": "none"}, "run_times": {"this_property": ["Our DFT code, r²SCAN single point with Bader charges (12 atoms, 432 k-points): 72 s on 4 vCPUs (Intel Xeon)."]}}